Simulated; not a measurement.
{"formula": "Cu2GeS3", "space_group": "Cmc2_1", "property": "large polarons", "method": {"name": "r²SCAN, by Fröhlich's model and Feynman's solution of it, from the band masses, the Born charges and the vibrations at Γ", "program": "dft", "known_error": "In our tests on six simple semiconductors and halides, the electrons' coupling lay within 20% of the value that follows from measurements in five (listed by Devreese, arXiv:cond-mat/0004497) and was half of it in CuCl (whose measured phonon we took from memory), and holes, edges of d or f bands and compounds of Pb, Bi or Po weren't tested."}, "notes": ["Masses are in electron masses, at the polar phonons' energy from each band edge, and α is the Fröhlich coupling. The model leaves out short-range forces, which can trap a carrier whatever its α.", "Here k is in the reciprocal vectors of the cell that is given.", "The remaining notes are on the crystal's structure and ground state.", "r²SCAN puts Cu's and Ag's filled d levels too high, so such a compound's gap is typically 0.6 to 1.1 eV too narrow, and can close."], "caution": "Some of these results are doubtful; see the notes after them.", "values": {"electron_frohlich_coupling": 0.124, "electron_polaron_binding_meV": 4.8, "electron_polaron_mass_m_e": 0.16, "hole_frohlich_coupling": null, "hole_polaron_binding_meV": null, "hole_polaron_mass_m_e": null, "mean_longitudinal_polar_phonon_meV": 39}, "structure": {"cell": {"a": 11.091, "b": 6.436, "c": 6.15}, "sites": [["Cu", "8b", 0.1643, 0.1651, 0], ["Ge", "4a", 0, 0.3259, 0.476], ["S", "4a", 0, 0.333, 0.8579], ["S", "8b", 0.1668, 0.1692, 0.3702]], "relaxed_in": "r²SCAN", "starting_structure": "a calculated one from the Open Quantum Materials Database"}, "ground_state": {"method": "r²SCAN", "program": "dft", "energy_above_hull_meV_per_atom": 16, "magnetic_order": "none"}, "notes_on_the_results": {"notes": ["ε∞ is 10.25 and ε₀ is 12.4, and 1/ε∞ − 1/ε₀, as a mean over directions, is 0.0166. The longitudinal polar modes that screen most lie between 32 and 51 meV.", "Electrons, at Γ: the conductivity mass is 0.15, and α uses ⟨√m⟩² = 0.16. Summed over the polar modes, α is 0.12, and with a mean phonon of 39 meV the length √(ħ/2mω) is 24.9 Å. The polaron is bound by 4.8 meV, and its mass is 0.16.", "Holes, at Γ: the conductivity mass is 1.2, and α uses ⟨√m⟩² = 1.1, over 3 bands. Summed over the polar modes, α is 0.32, and with a mean phonon of 39 meV the length √(ħ/2mω) is 9.6 Å. The polaron is bound by 12.3 meV, and its mass is 1.3. With the band's anisotropy, the coupling is taken to add to the polaron's mass as α = 0.42 would in a round band. By direction and band, the masses run from about 0.14 to 4.6 or more, so one mass stands for them only roughly. None of these numbers for the holes counts as a value, since in r²SCAN another valley at a point near k = (1, 0.28, 0), or a flat stretch of the band, lies within 0.05 eV of their edge, and the model leaves that out.", "With so narrow a calculated gap, ε∞ and a light band's mass can be far off, and the polarons' values with them.", "The remaining notes are on the crystal's structure and ground state.", "Another structure of this formula, one from the Materials Project in space group Cc, lies 7 meV per atom below the crystal."]}, "run_times": {"this_property": ["r²SCAN DFPT Γ-point phonons, permittivity and Born charges with their ground state (12 atoms, 180 k-points, 576-point k-mesh for the density and further k-points of its own for the field's response): 2.6 min on 16 vCPUs (AMD EPYC).", "r²SCAN single point with band energies, 5 runs (12 atoms, 5×5×5 k-mesh): from 17 s (bands at 7 k-points) to 56 s (bands at 56 k-points) on 4 vCPUs (Intel Xeon), summing to 3.2 min.", "Together these used 55 vCPU-minutes."]}}